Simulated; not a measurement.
{"material": "amorphous Si₅₇Al₃₈B₅ oxide", "nominal_atomic_percent": {"Al": 13.64, "B": 1.8, "O": 64.09, "Si": 20.47}, "how_its_cells_were_made": "The learned potential PET-MAD-S 1.6 cooled 6 melts of about 103 atoms (starting temperature 4000 to 4500 K) at 110 to 120 K/ps, with its pressure corrected to DFT's, to 45% of their starting temperature, and then to 300 K in a few ps. VASP, in r²SCAN+rVV10 without spin, then relaxed each glass's atoms and volume at 0 K. Springs kept the hot anions from pairing. So fast a quench leaves more disorder than a real glass has, and the composition may really crystallise or unmix.", "cell": "Number 1 of 6. One cell's values scatter about the glass's.", "atoms_in_the_cell": {"Al": 14, "B": 2, "O": 66, "Si": 21}, "structure": {"method": "A learned potential's quench, last relaxed in r²SCAN+rVV10 by our DFT code.", "cubic_cell_side_angstrom": 11.123, "positions_angstrom": {"Al": [[8.04, 2.62, 4.15], [7.17, 8.89, 6.94], [5.54, 1.73, 3.15], [0.1, 8.84, 3.52], [8.64, 4.17, 6.88], [2.09, 10.75, 4.32], [3.52, 7.05, 0.35], [1.81, 1.35, 9.71], [7.63, 4.42, 9.86], [1.66, 5.01, 2.07], [9.44, 1.22, 6.02], [6.54, 8.71, 1.06], [5.89, 5.96, 0.7], [10.92, 10.01, 10.6]], "B": [[3.56, 9.1, 9.27], [3.04, 8.51, 4.45]], "O": [[6.96, 6.14, 10.41], [3.58, 3.03, 10.51], [2.15, 0.69, 5.69], [0.4, 9.74, 6.88], [9.05, 4.16, 10.81], [6.18, 3.19, 4.02], [2.64, 9.24, 8.2], [3.4, 2.85, 6.5], [7.72, 4.69, 8.19], [2.77, 1.19, 8.33], [2.28, 6.45, 1.3], [9.13, 5.32, 5.71], [3.61, 9.7, 4.91], [1.8, 5.41, 3.8], [7.11, 10.18, 8.05], [6.75, 10.32, 1.61], [4.16, 4.5, 8.42], [0.12, 4.44, 1.44], [0.02, 8.67, 9.19], [10.34, 8.4, 4.93], [8.72, 4.0, 3.44], [9.35, 6.5, 3.3], [9.11, 10.64, 5.91], [10.85, 6.41, 7.83], [2.66, 3.57, 1.83], [7.31, 1.33, 3.07], [6.73, 8.78, 10.3], [0.22, 5.17, 10.03], [9.73, 1.61, 4.28], [8.9, 7.43, 9.5], [8.3, 1.29, 0.73], [4.41, 5.55, 10.85], [4.41, 5.03, 3.82], [10.19, 3.83, 7.98], [2.31, 1.27, 0.38], [1.6, 4.42, 7.87], [0.83, 10.27, 0.82], [10.44, 8.45, 2.06], [6.97, 5.72, 4.32], [9.22, 8.48, 7.21], [0.22, 1.33, 2.1], [9.23, 10.84, 2.54], [8.84, 1.85, 9.27], [5.17, 7.56, 1.08], [4.65, 9.95, 9.26], [5.15, 0.41, 4.15], [4.7, 1.92, 1.66], [3.29, 8.21, 10.21], [7.82, 7.72, 1.57], [6.09, 3.69, 10.22], [0.24, 10.65, 3.96], [2.52, 0.15, 2.71], [6.22, 4.86, 1.93], [1.82, 8.84, 3.94], [3.62, 7.33, 4.53], [3.19, 5.43, 6.12], [10.54, 1.38, 7.33], [6.71, 7.54, 7.97], [0.37, 2.3, 9.68], [9.32, 10.57, 10.33], [4.56, 0.33, 6.65], [6.17, 9.44, 5.64], [6.75, 0.35, 10.13], [9.83, 6.44, 0.62], [0.93, 10.85, 9.43], [8.28, 2.6, 6.0]], "Si": [[6.24, 10.16, 9.36], [3.41, 2.54, 0.95], [10.03, 7.66, 8.41], [4.59, 4.17, 9.93], [5.95, 4.75, 3.52], [10.35, 4.96, 0.24], [5.02, 10.53, 5.38], [1.12, 9.68, 8.3], [10.4, 0.62, 3.2], [9.34, 7.28, 1.89], [7.86, 0.3, 1.94], [3.16, 5.75, 4.53], [10.3, 2.26, 8.63], [0.22, 4.97, 8.46], [7.29, 7.41, 9.45], [10.1, 9.4, 6.11], [1.47, 0.42, 1.55], [8.61, 5.41, 4.2], [8.33, 0.74, 10.34], [3.1, 4.27, 7.22], [3.2, 1.25, 6.78]]}}, "density": {"method": "The volume that VASP's r²SCAN+rVV10 gave after the learned potential's quench.", "known_error": "It was 4% from the measured density (root mean square) in 45 oxide glasses and dense films.", "g_per_cm3": 2.47}, "thermal_conductivity": {"method": "Calculated by the harmonic theory of Allen and Feldman, in r²SCAN+rVV10 without spin, by our plane-wave PAW DFT code. That relaxed the cell's atoms again at its volume, to 0.003 eV/Å, and found its force constants by perturbation theory, at 500 eV and Γ. They were interpolated to 4×4×4 wavevectors, with the long-ranged forces of the Born charges. A mode's diffusivity sums its couplings to the others by the heat flux, and we gave that sum's delta function a Gaussian's standard deviation of 1.5 meV, which is four spacings of the lower half of the modes. The modes have Bose–Einstein statistics, and the structure is frozen at every temperature. Anharmonicity, the long free paths of sound waves, any electrons' heat and a film's interfaces are left out.", "known_error": "It usually reads low, and it failed its check on films. For about 55 bulk oxide glasses at room temperature, it gave a median 0.8 of the measured value, and 0.65 to 1.1 for eight in ten. About a quarter of those were measured as diffusivities, which we multiplied by our own heat capacities. For 19 oxide and nitride films the median was 0.8 too, but that range was 0.5 to 1.6, and it predicted the changes between one laboratory's films no better than assuming none. In–Zn and In–Ga–Zn oxides read 0.45 to 0.75, and no oxide of Hf or Zr could be checked. Other temperatures are nearly unchecked, and the cold values can be much lower still, as Si₃N₄'s was at 100 K.", "at_300_k_w_per_m_k": 0.945, "along_x_y_and_z_at_300_k_w_per_m_k": [0.933, 0.885, 1.02], "by_temperature_w_per_m_k": {"100 K": 0.449, "150 K": 0.637, "200 K": 0.771, "250 K": 0.87, "300 K": 0.945, "400 K": 1.05, "500 K": 1.11, "600 K": 1.15}}, "dielectric_response": {"method": "Perturbation theory in r²SCAN+rVV10 by our DFT code, on a shifted 2×2×2 mesh, with the ions' part from the harmonic modes at Γ. One soft mode can dominate that part in a cell.", "known_error": "These weren't themselves checked against measurements. In 356 oxide cells both constants were a median 2% above those of a method in VASP, whose static constant erred by about 25% against measured oxides. That one was 1.6 to 1.8 times too high for five of nine films with much La or Zr, and only 0.4 to 0.6 of the four highest measured constants, those of Nb₂O₅, SrTa₂O₆, LaLuO₃ and a bismuth borate.", "electronic_dielectric_constant": 2.35, "static_dielectric_constant": 4.98, "mean_born_charges_e": {"Al": 2.69, "B": 2.28, "O": -1.65, "Si": 3.17}}, "run_times": ["r²SCAN+rVV10 relaxation, perturbation theory with a field and Allen–Feldman sums in our DFT code (103 atoms): 385 s on 16 vCPUs (AMD EPYC)."]}